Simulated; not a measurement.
{"formula": "Ag2HgSnSeS3", "space_group": "Cm", "property": "point defect", "of": {"defect": "Se vacancy"}, "method": {"name": "HSE06 supercell at one k-point, with the atoms held where r²SCAN+rVV10 left them after a search in PBEsol, and corrected for its size", "program": "VASP 6.6.1, with our DFT code for the band gap and the permittivities, and pydefect 0.10.1 for the correction", "known_error": "Seven anion vacancies' levels were 0.5 eV from measured ones on average."}, "notes": ["VASP then ran HSE06 on three of the defect's structures and on the perfect cell, with the atoms held. Those are the states that were stable in r²SCAN or might become so, and the hybrid hasn't tested any other charge. The valence-band top is the perfect cell's highest level, moved by r²SCAN's step from its k-point to the true top, and the gap of 0.8 eV is HSE06's by our DFT code. These values leave out spin–orbit coupling, which hardly changes the ground state's gap.", "The remaining notes are on the crystal's structure and ground state.", "r²SCAN+rVV10 puts Cu's and Ag's filled d levels too high, so such a compound's gap is typically 0.6 to 1.1 eV too narrow, and can close."], "caution": "Some of these results are doubtful; see the notes after them.", "values": {"host_band_gap_eV": 0.8}, "structure": {"cell": {"a": 8.248, "b": 8.095, "c": 7.247, "beta": 124.25}, "sites": [["Ag", "4b", 0, 0.2255, 0], ["Hg", "2a", 0.467, 0, 0.4842], ["Sn", "2a", 0.9743, 0, 0.4834], ["Se", "2a", 0.3469, 0, 0.7519], ["S", "2a", 0.8492, 0, 0.7147], ["S", "4b", 0.3644, 0.2616, 0.2384]], "relaxed_in": "r²SCAN+rVV10", "starting_structure": "a calculated one from the Open Quantum Materials Database"}, "ground_state": {"method": "r²SCAN+rVV10", "program": "our DFT code", "energy_above_hull_meV_per_atom": 31, "magnetic_order": "none"}, "notes_on_the_results": {"notes": ["Charges from +2 to 0 were calculated, in a supercell of 48 atoms whose images lie 10.9 Å apart. There, at one mean-value k-point, away from Γ, VASP relaxed seven defect structures with PBEsol, and then, with r²SCAN+rVV10, the best at each charge that the defect held. A relaxation stops, often at its first step in the second functional, once it is predicted to gain under 4 meV more in the first or 8 meV in the second, and that gain is counted. One that runs out of steps may have up to 50 meV left. The size correction (after Kumagai and Oba) uses a static permittivity taken as 10.7 to 15.3 by axis. In our DFT code's perturbation theory with r²SCAN a polar vibration is too near zero in frequency to fix the permittivity, and that vibration is taken as real and very soft. That functional gives this crystal a direct gap of only 0.22 eV, so the permittivity is a rough one, from a coarse k-mesh that avoids the points of high symmetry.", "A carrier is widely spread in the hybrid. In so small a cell its exchange with itself and the size correction then make its level too deep, so that isn't settled.", "As the Fermi level rises through the gap, the defect's charge seems to go from +1 to 0. (+1/0) isn't settled, and came out 0.14 eV above the valence-band top and 0.66 eV below the conduction-band bottom. No negative state was found to be stable in the gap.", "Counting from the valence-band top, the study from r²SCAN+rVV10's energies, in the same gap, has no level in the gap.", "At a charge of +1, with one unpaired electron and 49% of the atoms' spin on one Sn and three S, its nearest Sn (at first 2.55 Å away) moves about 0.4 Å inwards, its nearest Hg (at first 2.63 Å away) moves about 0.75 Å outwards, and its 2 nearest Ag (at first 2.69 Å away) move about 0.45 Å outwards. At a charge of 0, its nearest Sn (at first 2.55 Å away) moves about 0.6 Å inwards, its nearest Hg (at first 2.63 Å away) moves about 0.7 Å outwards, and its 2 nearest Ag (at first 2.69 Å away) move about 0.5 Å outwards.", "At a charge of +2, HSE06 leaves a force of 0.8 eV/Å, net of any in the perfect cell, on an atom of a localised state that misses being stable by 0.08 eV, so that state might gain up to some tenths of an eV by relaxing. At a charge of +1 a carrier has a wide orbital, which in so small a cell gains up to 0.11 eV too much by exchange with itself, so it may be bound that much less.", "No run was made at a negative charge, since the search stops where PBEsol shows no level of the defect's own for more electrons, so such a state isn't ruled out."]}, "run_times": {"this_property": ["Our DFT code, r²SCAN single point, 2 runs (8 atoms): 11 s (60 k-points) and 26 s (200 k-points) on 4 vCPUs (AMD EPYC).", "Our DFT code, r²SCAN single point with band energies (8 atoms, 128 k-points, bands at 172 k-points): 17 s on 16 vCPUs (AMD EPYC).", "Our DFT code, r²SCAN single point with band energies, 2 runs (8 atoms): 18 s (128 k-points, bands at 5 k-points) and 19 s (100 k-points, bands at 4 k-points) on 4 vCPUs (AMD EPYC).", "Our DFT code, HSE06 single point with band energies, 2 runs (8 atoms, 75 k-points): 76 s (bands at 1 k-point) and 1.7 min (bands at 5 k-points) on 16 vCPUs (AMD EPYC).", "Our DFT code, HSE06 single point (8 atoms, 75 k-points): 73 s on 16 vCPUs (AMD EPYC).", "Our DFT code, r²SCAN DFPT permittivity and Born charges with their ground state (8 atoms, 45 k-points): 98 s on 16 vCPUs (AMD EPYC).", "Our DFT code, r²SCAN DFPT Γ-point phonons with their ground state (8 atoms, 45 k-points): 11 min on 16 vCPUs (AMD EPYC).", "pydefect, finite-size charge corrections, 8 runs: 2 s each on 4 vCPUs (Intel Xeon), summing to 16 s.", "Its runs, timed or not, include those on the perfect crystal, and the semilocal search for the defect's structures."]}}